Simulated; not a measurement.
{"formula": "Ba2YbTaO6", "space_group": "Fm-3m", "property": "the electronic and static permittivities, Born charges and optical vibrations at Γ", "method": {"name": "the dielectric response, starting from the crystal as relaxed in r²SCANh", "program": "our DFT code", "run_in": "PBEsol+U", "as_run": ["Perturbation theory here doesn't take r²SCANh with spin, so the crystal was relaxed again in PBEsol+U, with a U of 5.4 eV on Yb. Its cell is then 1.0% smaller, and its gap on the k-mesh is 2.05 eV."], "in_general": "Perturbation theory gives the electronic permittivity and Born charges, without dispersion corrections. Where it can't take the ground state's functional, the crystal is relaxed in another. Harmonic vibrations give the ions' part. Against measurements, r²SCAN's electronic permittivity was typically 5% off (HSE06's 2%), at worst 31% high or 66% low, and the top frequency 3%. Across 120 crystals, r²SCAN's static permittivity was typically 4% off below 20, and 21% above. Our DFT code gives the electrons' response and force constants. A repeat uses VASP. Our own scripts take slopes where VASP gives only forces or Berry phases, impose symmetry and sum rules, find the modes, and apply Gonze and Lee's formulas.", "caveats": ["In our tests on other crystals, without a U, PBEsol's electronic permittivity was typically 10% above measurement, and more at narrow gaps."]}, "notes": ["Our DFT code calculated the response to a field and the vibrations at Γ by perturbation theory in PBEsol+U, for the relaxed crystal, in its magnetic order and averaged over that order's domains."], "caution": "Some of these results are doubtful; see the notes after them.", "structure": {"cell": {"a": 8.385}, "sites": [["Ba", "8c", 0.25, 0.25, 0.25], ["Yb", "4a", 0, 0, 0], ["Ta", "4b", 0.5, 0.5, 0.5], ["O", "24e", 0.2627, 0, 0]], "relaxed_in": "r²SCANh", "starting_structure": "a measured one from the Crystallography Open Database"}, "values": {"electronic_permittivity": 4.8, "static_permittivity": null, "refractive_index": 2.19, "birefringence": 0, "lowest_optical_vibration_at_Γ_in_cm⁻¹": -79, "highest_vibration_at_Γ_without_the_longitudinal_shift_in_cm⁻¹": 822, "highest_vibration_at_Γ_with_the_longitudinal_shift_in_cm⁻¹": 822}, "notes_on_the_results": {"notes": ["Perturbation theory here doesn't take r²SCANh with spin, so the crystal was relaxed again in PBEsol+U, with a U of 5.4 eV on Yb. Its cell is then 1.0% smaller, and its gap on the k-mesh is 2.05 eV. In our tests on other crystals, without a U, PBEsol's electronic permittivity was typically 10% above measurement, and more at narrow gaps.", "Electronic permittivity ε∞, with the ions held: 4.80. Well below the gap and above the vibrations, the mean gives a refractive index of 2.190.", "Born charges in e, as means over directions: Ba +2.79, Yb +4.66, Ta +6.76, O −2.83 (principal values −4.57, −1.96 and −1.96).", "The static permittivity is too unsure to count as a result. A vibration at Γ is imaginary, at 79i cm⁻¹, so in PBEsol+U the crystal would distort, unless zero-point motion or heat holds it. The ions' response holds only at a minimum. Moving the atoms along the vibration at 79i cm⁻¹ would lower the space group to I4/m, R-3 or C2/m, or further, depending on how its components are combined. As calculated, the static permittivity would be 50.3.", "Optical vibrations at Γ, without the longitudinal shift, in cm⁻¹: 79i (×3), 87* (×3), 93 (×3), 169* (×3), 179 (×3), 236* (×3), 368 (×3), 542* (×3), 584 (×2), 822. Those marked * are infrared-active. The lowest one's kinetic energy is 100% O, and the highest one's 100% O. With the field that a long polar wave brings, the polar vibrations reach 693 cm⁻¹ at most, so the highest frequency is still the 822 of one that isn't polar."], "on_the_method": {"caveats": ["The static permittivity is too unsure to count as a result. A vibration at Γ is imaginary, at 79i cm⁻¹, so in PBEsol+U the crystal would distort, unless zero-point motion or heat holds it."]}}, "run_times": {"this_calculation": ["Our DFT code, PBEsol+U single point, 4 runs (10 atoms, spin-polarised): from 9 s (50 k-points, light settings) to 19 s (4×4×4 k-mesh) on 4 vCPUs (Intel Xeon), summing to 53 s.", "Our DFT code, PBEsol+U search for the lowest filling of the orbitals, 2 runs (10 atoms, 16 k-points, spin-polarised, light settings): 5 to 22 s each on 4 vCPUs (Intel Xeon).", "Our DFT code, PBEsol+U relaxation (10 atoms, 4×4×4 k-mesh, spin-polarised, 6 steps): 47 s on 4 vCPUs (Intel Xeon).", "Our DFT code, PBEsol+U relaxation (10 atoms, 7×7×7 k-mesh, spin-polarised, 2 steps): 14 s on 16 vCPUs (AMD EPYC).", "Our DFT code, PBEsol+U single point with band energies, 2 runs (10 atoms, 7×7×7 k-mesh, spin-polarised): 50 s (bands at 24 k-points) and 55 s (bands at 61 k-points) on 4 vCPUs (Intel Xeon).", "Our DFT code, PBEsol+U DFPT Γ-point phonons, permittivity and Born charges with their ground state (10 atoms, 5×5×5 k-mesh, 6×6×6 k-mesh for the field's response in a reduced basis, spin-polarised): 99 s on 16 vCPUs (AMD EPYC).", "Together these used 46 vCPU-minutes."]}}